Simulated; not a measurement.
{"series": "dissociative adsorption, as the face changes (reaction: BH₃(g) → BH₂* + H*; crystal: Si; cover of the other sites: H; site's atoms: Si and Ge)", "what_changes": "the face", "about": "These values are gathered from the members' own records, and the series may have further members that aren't given here. A pair of members is compared in the methods that have both. The methods disagree on it if two put it in opposite orders, each by more than any stated margin, and it's otherwise too close to tell if one is within that margin. Signs are counted likewise. A percentage is null where the mean size is within the margin. Agreement between methods doesn't show that they're right.", "quantities": [{"quantity": "the barrier from the lowest earlier minimum on the surface to the saddle, in eV", "methods_and_checks": [{"for": ["(001)-2×1 with rebonded SB steps, at two neighbouring rebonded atoms at a step's foot (bare Si and bare Ge)"], "about": "Plane-wave PAW DFT on slabs in the DFT code, with no zero-point terms. A learned potential proposed the structures, r²SCAN+rVV10 converged them, and any other method is a single point on those. This sort of step missed our check against measurements. Against 3 measured activation energies of hydrides' and HCl's sticking on Si(001) and Ge(001), with zero-point terms added and the lowest of our mechanisms for each, r²SCAN+rVV10 was off by 0.33 eV on average (98% of their mean size), and too low in each. On the same structures the error was 0.26 eV (77%) in HSE06-D3(BJ), 0.21 eV (62%) in rev-vdW-DF2, 0.19 eV (57%) in RPBE. An apparent activation energy of sticking is only a rough measure of the saddle's energy from the gas. RPBE has no dispersion term, so can put a state that dispersion binds, as it does a large adsorbed molecule, far too high. The methods' agreement is therefore also counted without it."}, {"for": ["(001)-2×1, at the two atoms of one dimer (bare Si and bare Ge)", "(110), at two bonded surface atoms (bare Si and bare Ge)"], "about": "Plane-wave PAW DFT on slabs in the DFT code, with no zero-point terms. A learned potential proposed the structures, r²SCAN+rVV10 converged them, and any other method is a single point on those. This sort of step missed our check against measurements. Against 3 measured activation energies of hydrides' and HCl's sticking on Si(001) and Ge(001), with zero-point terms added and the lowest of our mechanisms for each, r²SCAN+rVV10 was off by 0.33 eV on average (98% of their mean size), and too low in each. On the same structures the error was 0.26 eV (77%) in HSE06-D3(BJ), 0.21 eV (62%) in rev-vdW-DF2, 0.19 eV (57%) in RPBE. An apparent activation energy of sticking is only a rough measure of the saddle's energy from the gas. RPBE has no dispersion term, so can put a state that dispersion binds, as it does a large adsorbed molecule, far too high. The methods' agreement is therefore also counted without it. A value “on a cluster” is a hybrid's on the slab, corrected to the named method on a cluster that is cut from it, and so isn't independent of that hybrid's."}], "members": [{"member": "(001)-2×1 with rebonded SB steps, at two neighbouring rebonded atoms at a step's foot (bare Si and bare Ge)", "note": "A path with no barrier was found."}, {"member": "(001)-2×1, at the two atoms of one dimer (bare Si and bare Ge)", "note": "Its own record lists a doubt.", "r²SCAN+rVV10": 0.07, "CCSD(T) on a cluster": 0.02, "HSE06-D3(BJ)": 0.07, "rev-vdW-DF2": 0.07, "RPBE": 0.08, "ωB97M-V": 0.02}, {"member": "(110), at two bonded surface atoms (bare Si and bare Ge)", "r²SCAN+rVV10": 0.07, "CCSD(T) on a cluster": 0.01, "HSE06-D3(BJ)": 0.06, "rev-vdW-DF2": 0.09, "RPBE": 0.1, "ωB97M-V on a cluster": 0.01}], "agreement": {"margin": 0.03, "all methods but CCSD(T) on a cluster and RPBE and ωB97M-V on a cluster": {"on_each_member's_sign": {"agree": 1, "disagree": 0, "too_close_to_tell": 1}, "on_each_pair's_order": {"agree": 0, "disagree": 0, "too_close_to_tell": 1}}, "all methods": {"on_each_member's_sign": {"agree": 0, "disagree": 0, "too_close_to_tell": 2}, "on_each_pair's_order": {"agree": 0, "disagree": 0, "too_close_to_tell": 1}}, "HSE06-D3(BJ) against r²SCAN+rVV10": {"on_each_member's_sign": {"agree": 2, "disagree": 0}, "on_each_pair's_order": {"agree": 0, "disagree": 0, "too_close_to_tell": 1}, "mean_difference": -0.005, "mean_absolute_difference_as_percent_of_the_mean_size": 7.1, "mean_absolute_difference_in_changes_between_members_as_percent_of_their_mean_size": null}, "rev-vdW-DF2 against r²SCAN+rVV10": {"on_each_member's_sign": {"agree": 2, "disagree": 0}, "on_each_pair's_order": {"agree": 0, "disagree": 0, "too_close_to_tell": 1}, "mean_difference": 0.01, "mean_absolute_difference_as_percent_of_the_mean_size": 14.3, "mean_absolute_difference_in_changes_between_members_as_percent_of_their_mean_size": null}, "CCSD(T) on a cluster against r²SCAN+rVV10": {"on_each_member's_sign": {"agree": 0, "disagree": 0, "too_close_to_tell": 2}, "on_each_pair's_order": {"agree": 0, "disagree": 0, "too_close_to_tell": 1}, "mean_difference": -0.055, "mean_absolute_difference_as_percent_of_the_mean_size": 78.6, "mean_absolute_difference_in_changes_between_members_as_percent_of_their_mean_size": null}, "RPBE against r²SCAN+rVV10": {"on_each_member's_sign": {"agree": 2, "disagree": 0}, "on_each_pair's_order": {"agree": 0, "disagree": 0, "too_close_to_tell": 1}, "mean_difference": 0.02, "mean_absolute_difference_as_percent_of_the_mean_size": 28.6, "mean_absolute_difference_in_changes_between_members_as_percent_of_their_mean_size": null}}}, {"quantity": "the largest rise on the whole way from the reactants to the products, any desorption included, in eV", "methods_and_checks": [{"for": ["(001)-2×1 with rebonded SB steps, at two neighbouring rebonded atoms at a step's foot (bare Si and bare Ge)"], "about": "Plane-wave PAW DFT on slabs in the DFT code, with no zero-point terms. A learned potential proposed the structures, r²SCAN+rVV10 converged them, and any other method is a single point on those. This sort of step missed our check against measurements. Against 3 measured activation energies of hydrides' and HCl's sticking on Si(001) and Ge(001), with zero-point terms added and the lowest of our mechanisms for each, r²SCAN+rVV10 was off by 0.33 eV on average (98% of their mean size), and too low in each. On the same structures the error was 0.26 eV (77%) in HSE06-D3(BJ), 0.21 eV (62%) in rev-vdW-DF2, 0.19 eV (57%) in RPBE. An apparent activation energy of sticking is only a rough measure of the saddle's energy from the gas. RPBE has no dispersion term, so can put a state that dispersion binds, as it does a large adsorbed molecule, far too high. The methods' agreement is therefore also counted without it."}, {"for": ["(001)-2×1, at the two atoms of one dimer (bare Si and bare Ge)", "(110), at two bonded surface atoms (bare Si and bare Ge)"], "about": "Plane-wave PAW DFT on slabs in the DFT code, with no zero-point terms. A learned potential proposed the structures, r²SCAN+rVV10 converged them, and any other method is a single point on those. This sort of step missed our check against measurements. Against 3 measured activation energies of hydrides' and HCl's sticking on Si(001) and Ge(001), with zero-point terms added and the lowest of our mechanisms for each, r²SCAN+rVV10 was off by 0.33 eV on average (98% of their mean size), and too low in each. On the same structures the error was 0.26 eV (77%) in HSE06-D3(BJ), 0.21 eV (62%) in rev-vdW-DF2, 0.19 eV (57%) in RPBE. An apparent activation energy of sticking is only a rough measure of the saddle's energy from the gas. RPBE has no dispersion term, so can put a state that dispersion binds, as it does a large adsorbed molecule, far too high. The methods' agreement is therefore also counted without it. A value “on a cluster” is a hybrid's on the slab, corrected to the named method on a cluster that is cut from it, and so isn't independent of that hybrid's."}], "members": [{"member": "(001)-2×1 with rebonded SB steps, at two neighbouring rebonded atoms at a step's foot (bare Si and bare Ge)", "note": "No saddle was found. Its own record lists a doubt. In its lowest product a fragment is also bonded to a further atom of the surface, and other members may have missed such a form.", "r²SCAN+rVV10": 0.0}, {"member": "(001)-2×1, at the two atoms of one dimer (bare Si and bare Ge)", "note": "Its own record lists a doubt.", "r²SCAN+rVV10": 0.07, "CCSD(T) on a cluster": 0.02, "HSE06-D3(BJ)": 0.07, "rev-vdW-DF2": 0.07, "RPBE": 0.08, "ωB97M-V": 0.02}, {"member": "(110), at two bonded surface atoms (bare Si and bare Ge)", "r²SCAN+rVV10": 0.07, "CCSD(T) on a cluster": 0.01, "HSE06-D3(BJ)": 0.06, "rev-vdW-DF2": 0.09, "RPBE": 0.1, "ωB97M-V on a cluster": 0.01}], "agreement": {"margin": 0.03, "all methods but CCSD(T) on a cluster and RPBE and ωB97M-V on a cluster": {"on_each_member's_sign": {"agree": 1, "disagree": 0, "too_close_to_tell": 1}, "on_each_pair's_order": {"agree": 0, "disagree": 0, "too_close_to_tell": 1}}, "all methods": {"on_each_member's_sign": {"agree": 0, "disagree": 0, "too_close_to_tell": 2}, "on_each_pair's_order": {"agree": 0, "disagree": 0, "too_close_to_tell": 1}}, "HSE06-D3(BJ) against r²SCAN+rVV10": {"on_each_member's_sign": {"agree": 2, "disagree": 0}, "on_each_pair's_order": {"agree": 0, "disagree": 0, "too_close_to_tell": 1}, "mean_difference": -0.005, "mean_absolute_difference_as_percent_of_the_mean_size": 7.1, "mean_absolute_difference_in_changes_between_members_as_percent_of_their_mean_size": null}, "rev-vdW-DF2 against r²SCAN+rVV10": {"on_each_member's_sign": {"agree": 2, "disagree": 0}, "on_each_pair's_order": {"agree": 0, "disagree": 0, "too_close_to_tell": 1}, "mean_difference": 0.01, "mean_absolute_difference_as_percent_of_the_mean_size": 14.3, "mean_absolute_difference_in_changes_between_members_as_percent_of_their_mean_size": null}, "CCSD(T) on a cluster against r²SCAN+rVV10": {"on_each_member's_sign": {"agree": 0, "disagree": 0, "too_close_to_tell": 2}, "on_each_pair's_order": {"agree": 0, "disagree": 0, "too_close_to_tell": 1}, "mean_difference": -0.055, "mean_absolute_difference_as_percent_of_the_mean_size": 78.6, "mean_absolute_difference_in_changes_between_members_as_percent_of_their_mean_size": null}, "RPBE against r²SCAN+rVV10": {"on_each_member's_sign": {"agree": 2, "disagree": 0}, "on_each_pair's_order": {"agree": 0, "disagree": 0, "too_close_to_tell": 1}, "mean_difference": 0.02, "mean_absolute_difference_as_percent_of_the_mean_size": 28.6, "mean_absolute_difference_in_changes_between_members_as_percent_of_their_mean_size": null}}}, {"quantity": "the saddle's energy from the gas, in eV", "methods_and_checks": [{"for": ["(001)-2×1 with rebonded SB steps, at two neighbouring rebonded atoms at a step's foot (bare Si and bare Ge)"], "about": "Plane-wave PAW DFT on slabs in the DFT code, with no zero-point terms. A learned potential proposed the structures, r²SCAN+rVV10 converged them, and any other method is a single point on those. This sort of step missed our check against measurements. Against 3 measured activation energies of hydrides' and HCl's sticking on Si(001) and Ge(001), with zero-point terms added and the lowest of our mechanisms for each, r²SCAN+rVV10 was off by 0.33 eV on average (98% of their mean size), and too low in each. On the same structures the error was 0.26 eV (77%) in HSE06-D3(BJ), 0.21 eV (62%) in rev-vdW-DF2, 0.19 eV (57%) in RPBE. An apparent activation energy of sticking is only a rough measure of the saddle's energy from the gas. RPBE has no dispersion term, so can put a state that dispersion binds, as it does a large adsorbed molecule, far too high. The methods' agreement is therefore also counted without it."}, {"for": ["(001)-2×1, at the two atoms of one dimer (bare Si and bare Ge)", "(110), at two bonded surface atoms (bare Si and bare Ge)"], "about": "Plane-wave PAW DFT on slabs in the DFT code, with no zero-point terms. A learned potential proposed the structures, r²SCAN+rVV10 converged them, and any other method is a single point on those. This sort of step missed our check against measurements. Against 3 measured activation energies of hydrides' and HCl's sticking on Si(001) and Ge(001), with zero-point terms added and the lowest of our mechanisms for each, r²SCAN+rVV10 was off by 0.33 eV on average (98% of their mean size), and too low in each. On the same structures the error was 0.26 eV (77%) in HSE06-D3(BJ), 0.21 eV (62%) in rev-vdW-DF2, 0.19 eV (57%) in RPBE. An apparent activation energy of sticking is only a rough measure of the saddle's energy from the gas. RPBE has no dispersion term, so can put a state that dispersion binds, as it does a large adsorbed molecule, far too high. The methods' agreement is therefore also counted without it. A value “on a cluster” is a hybrid's on the slab, corrected to the named method on a cluster that is cut from it, and so isn't independent of that hybrid's."}], "members": [{"member": "(001)-2×1 with rebonded SB steps, at two neighbouring rebonded atoms at a step's foot (bare Si and bare Ge)", "note": "A path with no barrier was found."}, {"member": "(001)-2×1, at the two atoms of one dimer (bare Si and bare Ge)", "note": "Its own record lists a doubt.", "r²SCAN+rVV10": -1.94, "CCSD(T) on a cluster": -1.85, "HSE06-D3(BJ)": -1.91, "rev-vdW-DF2": -1.66, "RPBE": -1.33, "ωB97M-V": -1.88}, {"member": "(110), at two bonded surface atoms (bare Si and bare Ge)", "r²SCAN+rVV10": -1.57, "CCSD(T) on a cluster": -1.44, "HSE06-D3(BJ)": -1.55, "rev-vdW-DF2": -1.29, "RPBE": -0.93, "ωB97M-V on a cluster": -1.44}], "agreement": {"margin": 0.03, "all methods but CCSD(T) on a cluster and RPBE and ωB97M-V on a cluster": {"on_each_member's_sign": {"agree": 2, "disagree": 0}, "on_each_pair's_order": {"agree": 1, "disagree": 0}}, "all methods": {"on_each_member's_sign": {"agree": 2, "disagree": 0}, "on_each_pair's_order": {"agree": 1, "disagree": 0}}, "HSE06-D3(BJ) against r²SCAN+rVV10": {"on_each_member's_sign": {"agree": 2, "disagree": 0}, "on_each_pair's_order": {"agree": 1, "disagree": 0}, "mean_difference": 0.025, "mean_absolute_difference_as_percent_of_the_mean_size": 1.4, "mean_absolute_difference_in_changes_between_members_as_percent_of_their_mean_size": 2.7}, "rev-vdW-DF2 against r²SCAN+rVV10": {"on_each_member's_sign": {"agree": 2, "disagree": 0}, "on_each_pair's_order": {"agree": 1, "disagree": 0}, "mean_difference": 0.28, "mean_absolute_difference_as_percent_of_the_mean_size": 16.0, "mean_absolute_difference_in_changes_between_members_as_percent_of_their_mean_size": 0.0}, "CCSD(T) on a cluster against r²SCAN+rVV10": {"on_each_member's_sign": {"agree": 2, "disagree": 0}, "on_each_pair's_order": {"agree": 1, "disagree": 0}, "mean_difference": 0.11, "mean_absolute_difference_as_percent_of_the_mean_size": 6.3, "mean_absolute_difference_in_changes_between_members_as_percent_of_their_mean_size": 10.8}, "RPBE against r²SCAN+rVV10": {"on_each_member's_sign": {"agree": 2, "disagree": 0}, "on_each_pair's_order": {"agree": 1, "disagree": 0}, "mean_difference": 0.625, "mean_absolute_difference_as_percent_of_the_mean_size": 35.6, "mean_absolute_difference_in_changes_between_members_as_percent_of_their_mean_size": 8.1}}}, {"quantity": "the reaction energy, in eV", "methods_and_checks": [{"for": ["(001)-2×1 with rebonded SB steps, at two neighbouring rebonded atoms at a step's foot (bare Si and bare Ge)"], "about": "Plane-wave PAW DFT on slabs in the DFT code, with no zero-point terms. A learned potential proposed the structures, r²SCAN+rVV10 converged them, and any other method is a single point on those. This sort of step missed our check against measurements. Against 3 measured activation energies of hydrides' and HCl's sticking on Si(001) and Ge(001), with zero-point terms added and the lowest of our mechanisms for each, r²SCAN+rVV10 was off by 0.33 eV on average (98% of their mean size), and too low in each. On the same structures the error was 0.26 eV (77%) in HSE06-D3(BJ), 0.21 eV (62%) in rev-vdW-DF2, 0.19 eV (57%) in RPBE. An apparent activation energy of sticking is only a rough measure of the saddle's energy from the gas. RPBE has no dispersion term, so can put a state that dispersion binds, as it does a large adsorbed molecule, far too high. The methods' agreement is therefore also counted without it."}, {"for": ["(001)-2×1, at the two atoms of one dimer (bare Si and bare Ge)", "(110), at two bonded surface atoms (bare Si and bare Ge)"], "about": "Plane-wave PAW DFT on slabs in the DFT code, with no zero-point terms. A learned potential proposed the structures, r²SCAN+rVV10 converged them, and any other method is a single point on those. This sort of step missed our check against measurements. Against 3 measured activation energies of hydrides' and HCl's sticking on Si(001) and Ge(001), with zero-point terms added and the lowest of our mechanisms for each, r²SCAN+rVV10 was off by 0.33 eV on average (98% of their mean size), and too low in each. On the same structures the error was 0.26 eV (77%) in HSE06-D3(BJ), 0.21 eV (62%) in rev-vdW-DF2, 0.19 eV (57%) in RPBE. An apparent activation energy of sticking is only a rough measure of the saddle's energy from the gas. RPBE has no dispersion term, so can put a state that dispersion binds, as it does a large adsorbed molecule, far too high. The methods' agreement is therefore also counted without it. A value “on a cluster” is a hybrid's on the slab, corrected to the named method on a cluster that is cut from it, and so isn't independent of that hybrid's."}], "members": [{"member": "(001)-2×1 with rebonded SB steps, at two neighbouring rebonded atoms at a step's foot (bare Si and bare Ge)", "note": "Its own record lists a doubt. In its lowest product a fragment is also bonded to a further atom of the surface, and other members may have missed such a form.", "r²SCAN+rVV10": -2.93, "HSE06-D3(BJ)": -2.99, "rev-vdW-DF2": -2.84, "RPBE": -2.42}, {"member": "(001)-2×1, at the two atoms of one dimer (bare Si and bare Ge)", "note": "Its own record lists a doubt.", "r²SCAN+rVV10": -2.19, "CCSD(T) on a cluster": -2.03, "HSE06-D3(BJ)": -2.18, "rev-vdW-DF2": -1.98, "RPBE": -1.6, "ωB97M-V": -2.09}, {"member": "(110), at two bonded surface atoms (bare Si and bare Ge)", "r²SCAN+rVV10": -1.89, "CCSD(T) on a cluster": -1.87, "HSE06-D3(BJ)": -1.88, "rev-vdW-DF2": -1.61, "RPBE": -1.23, "ωB97M-V on a cluster": -1.86}], "agreement": {"margin": 0.03, "all methods but RPBE and CCSD(T) on a cluster and ωB97M-V on a cluster": {"on_each_member's_sign": {"agree": 3, "disagree": 0}, "on_each_pair's_order": {"agree": 3, "disagree": 0}}, "all methods": {"on_each_member's_sign": {"agree": 3, "disagree": 0}, "on_each_pair's_order": {"agree": 3, "disagree": 0}}, "HSE06-D3(BJ) against r²SCAN+rVV10": {"on_each_member's_sign": {"agree": 3, "disagree": 0}, "on_each_pair's_order": {"agree": 3, "disagree": 0}, "mean_difference": -0.0133, "mean_absolute_difference_as_percent_of_the_mean_size": 1.1, "mean_absolute_difference_in_changes_between_members_as_percent_of_their_mean_size": 6.7}, "rev-vdW-DF2 against r²SCAN+rVV10": {"on_each_member's_sign": {"agree": 3, "disagree": 0}, "on_each_pair's_order": {"agree": 3, "disagree": 0}, "mean_difference": 0.193, "mean_absolute_difference_as_percent_of_the_mean_size": 8.3, "mean_absolute_difference_in_changes_between_members_as_percent_of_their_mean_size": 18.3}, "RPBE against r²SCAN+rVV10": {"on_each_member's_sign": {"agree": 3, "disagree": 0}, "on_each_pair's_order": {"agree": 3, "disagree": 0}, "mean_difference": 0.587, "mean_absolute_difference_as_percent_of_the_mean_size": 25.1, "mean_absolute_difference_in_changes_between_members_as_percent_of_their_mean_size": 14.4}, "CCSD(T) on a cluster against r²SCAN+rVV10": {"on_each_member's_sign": {"agree": 2, "disagree": 0}, "on_each_pair's_order": {"agree": 1, "disagree": 0}, "mean_difference": 0.09, "mean_absolute_difference_as_percent_of_the_mean_size": 4.4, "mean_absolute_difference_in_changes_between_members_as_percent_of_their_mean_size": 46.7}}}, {"quantity": "the adsorption energy, in eV", "methods_and_checks": ["Plane-wave PAW DFT on slabs in the DFT code, with no zero-point terms. A learned potential proposed the structures, r²SCAN+rVV10 converged them, and any other method is a single point on those. This sort of step missed our check against measurements. Against 3 measured activation energies of hydrides' and HCl's sticking on Si(001) and Ge(001), with zero-point terms added and the lowest of our mechanisms for each, r²SCAN+rVV10 was off by 0.33 eV on average (98% of their mean size), and too low in each. On the same structures the error was 0.26 eV (77%) in HSE06-D3(BJ), 0.21 eV (62%) in rev-vdW-DF2, 0.19 eV (57%) in RPBE. An apparent activation energy of sticking is only a rough measure of the saddle's energy from the gas. RPBE has no dispersion term, so can put a state that dispersion binds, as it does a large adsorbed molecule, far too high. The methods' agreement is therefore also counted without it. A value “on a cluster” is a hybrid's on the slab, corrected to the named method on a cluster that is cut from it, and so isn't independent of that hybrid's."], "members": [{"member": "(001)-2×1, at the two atoms of one dimer (bare Si and bare Ge)", "note": "Its own record lists a doubt.", "r²SCAN+rVV10": -2.01, "CCSD(T) on a cluster": -1.86, "HSE06-D3(BJ)": -1.99, "rev-vdW-DF2": -1.74, "RPBE": -1.41, "ωB97M-V": -1.89}, {"member": "(110), at two bonded surface atoms (bare Si and bare Ge)", "r²SCAN+rVV10": -1.64, "CCSD(T) on a cluster": -1.45, "HSE06-D3(BJ)": -1.62, "rev-vdW-DF2": -1.38, "RPBE": -1.03, "ωB97M-V on a cluster": -1.45}], "agreement": {"margin": 0.03, "all methods but CCSD(T) on a cluster and RPBE and ωB97M-V on a cluster": {"on_each_member's_sign": {"agree": 2, "disagree": 0}, "on_each_pair's_order": {"agree": 1, "disagree": 0}}, "all methods": {"on_each_member's_sign": {"agree": 2, "disagree": 0}, "on_each_pair's_order": {"agree": 1, "disagree": 0}}, "HSE06-D3(BJ) against r²SCAN+rVV10": {"on_each_member's_sign": {"agree": 2, "disagree": 0}, "on_each_pair's_order": {"agree": 1, "disagree": 0}, "mean_difference": 0.02, "mean_absolute_difference_as_percent_of_the_mean_size": 1.1, "mean_absolute_difference_in_changes_between_members_as_percent_of_their_mean_size": 0.0}, "rev-vdW-DF2 against r²SCAN+rVV10": {"on_each_member's_sign": {"agree": 2, "disagree": 0}, "on_each_pair's_order": {"agree": 1, "disagree": 0}, "mean_difference": 0.265, "mean_absolute_difference_as_percent_of_the_mean_size": 14.5, "mean_absolute_difference_in_changes_between_members_as_percent_of_their_mean_size": 2.7}, "CCSD(T) on a cluster against r²SCAN+rVV10": {"on_each_member's_sign": {"agree": 2, "disagree": 0}, "on_each_pair's_order": {"agree": 1, "disagree": 0}, "mean_difference": 0.17, "mean_absolute_difference_as_percent_of_the_mean_size": 9.3, "mean_absolute_difference_in_changes_between_members_as_percent_of_their_mean_size": 10.8}, "RPBE against r²SCAN+rVV10": {"on_each_member's_sign": {"agree": 2, "disagree": 0}, "on_each_pair's_order": {"agree": 1, "disagree": 0}, "mean_difference": 0.605, "mean_absolute_difference_as_percent_of_the_mean_size": 33.2, "mean_absolute_difference_in_changes_between_members_as_percent_of_their_mean_size": 2.7}}}]}